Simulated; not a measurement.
{"formula": "Cr3N2", "space_group": "R-3c", "property": "magnetic ordering temperature, exchange couplings and magnons", "method": {"name": "r²SCAN linear response, with a classical Monte Carlo", "program": "The DFT code and UppASD 6.0.2"}, "notes": ["The spins are turned slightly, with all the electrons free to relax, and the energy is mapped on E = −Σ J e·e over pairs of unit vectors, so a positive J favours parallel spins.", "The model leaves out anisotropy, which can hold a collinear order against a small gain.", "The Curie–Weiss temperature is much rougher than an ordering temperature, and can have the wrong sign where couplings compete.", "A coupling's neighbours are the number of such pairs that an atom of its first site has, on average.", "The remaining notes are on the crystal's structure and ground state.", "r²SCAN can give a metal moments that are too large, or that the real one lacks, and can choose the wrong order.", "r²SCAN puts the magnetic metals Cr, Fe and Co too low in energy beside many of their compounds, so this crystal's energy above the hull may be too high."], "caution": "Some of these results are doubtful; see the notes after them.", "structure": {"cell": {"a": 4.866, "c": 14.393}, "sites": [["Cr", "18e", 0.3239, 0, 0.25], ["N", "12c", 0, 0, 0.1588]], "relaxed_in": "r²SCAN", "starting_structure": "a calculated one from the Alexandria database"}, "values": {"curie_temperature_K": null, "mean_field_temperature_K": null, "curie_weiss_temperature_K": -1010, "model_keeps_the_order": false, "magnon_bandwidth_meV": null, "mean_spins_with_what_they_induce_μB": {"Cr": 2.25}, "chief_couplings": [{"pair": "Cr–Cr", "distance_Å": 2.73, "neighbours": 1.33, "spins": "opposed", "J_meV": -75.1}, {"pair": "Cr–Cr", "distance_Å": 2.73, "neighbours": 0.667, "spins": "parallel", "J_meV": -12.2}, {"pair": "Cr–Cr", "distance_Å": 2.85, "neighbours": 2.67, "spins": "opposed", "J_meV": -62.8}, {"pair": "Cr–Cr", "distance_Å": 2.85, "neighbours": 1.33, "spins": "parallel", "J_meV": -39.3}, {"pair": "Cr–Cr", "distance_Å": 2.87, "neighbours": 0.667, "spins": "parallel", "J_meV": 18.0}, {"pair": "Cr–Cr", "distance_Å": 2.87, "neighbours": 1.33, "spins": "parallel", "J_meV": 13.0}, {"pair": "Cr–Cr", "distance_Å": 2.91, "neighbours": 1.33, "spins": "opposed", "J_meV": -33.4}, {"pair": "Cr–Cr", "distance_Å": 2.91, "neighbours": 1.33, "spins": "parallel", "J_meV": 15.0}, {"pair": "Cr–Cr", "distance_Å": 2.91, "neighbours": 1.33, "spins": "opposed", "J_meV": 4.2}, {"pair": "Cr–Cr", "distance_Å": 4.02, "neighbours": 4, "spins": "67% opposed", "J_meV": 15.4}, {"pair": "Cr–Cr", "distance_Å": 4.07, "neighbours": 2, "spins": "parallel", "J_meV": 8.8}, {"pair": "Cr–Cr", "distance_Å": 4.87, "neighbours": 12, "spins": "22% opposed", "J_meV": {"from": -14.7, "to": 8.0}}, {"pair": "Cr–Cr", "distance_Å": 5.6, "neighbours": 1.33, "spins": "opposed", "J_meV": 10.5}, {"pair": "Cr–Cr", "distance_Å": 5.6, "neighbours": 0.667, "spins": "parallel", "J_meV": 2.9}]}, "ground_state": {"method": "r²SCAN", "program": "dft", "energy_above_hull_meV_per_atom": 233, "magnetic_order": "ferrimagnetic", "kind_of_order_is_decided_in_this_method": false}, "notes_on_the_results": {"notes": ["In this calculation it is a metal.", "All of one atom's couplings add up to: Cr +216 meV. In such a sum each counts as positive where it favours this order. The model fades them out between 12 and 24 Å, and each sum is of the faded ones, though the chief couplings are given whole. Pairs that the crystal's symmetry relates have different couplings in this order, which no Heisenberg model on a rigid lattice would give. One cause may be that the order strains the cell, so that the pairs' lengths differ from those listed by up to 0.08 Å. The couplings are therefore averaged, and then add up to: Cr +86.6 meV. In the model, parallel spins lie 174 meV per spin above this order, with the structure held.", "Cooled in UppASD, the model ends in a spiral or canted state, 71 meV per spin below this order. That gain is 62.0% of the cooled state's energy. In that state the Cr–Cr pairs at 2.85 Å that are parallel in this order have a mean cosine of −0.39, and the Cr–Cr pairs at 4.87 Å that are parallel in this order have a mean cosine of −0.39. That is for the averaged couplings. With those that were calculated, a small turn lowers this order's energy markedly, so a canted state or another order may lie lower.", "In a classical Monte Carlo (UppASD) the cooled state orders at 524 K, against 881 K in mean field. Since that state isn't the collinear order that was calculated, neither of its temperatures is given as a value. Couplings from small turns may not hold so far from the calculated order, so they suggest only that turning some spins would lower it. In a ferrimagnet the Curie–Weiss temperature describes only the susceptibility far above the transition, and says little about the transition itself.", "The response is on a k-mesh of 972 points, with a smearing of 0.1 eV.", "A metal's distant couplings converge slowly. In our test on 142 metals of up to 16 atoms, by the force theorem, a k-mesh 1.5 times as fine, with the couplings faded out by 36 Å, changed the mean-field temperature by a median 1%. It changed those stiffnesses and magnon speeds that we would give as values by a median 3%, and one in ten by over 14%, and it reversed the order's stability against small turns in 9 of the metals.", "The remaining notes are on the crystal's structure and ground state.", "Another structure of this formula, one from the Materials Project in space group I4/mmm, lies 149 meV per atom below the crystal.", "The magnetic order is undecided, since the lowest states are too close to rank with confidence.", "A non-collinear magnetic order, of which none was calculated, is likely to be lower.", "In its magnetic order, a distortion strains the crystal by up to 1.7% and shifts atoms by up to 0.04 Å, which is averaged out in the structure that is given."]}, "run_times": {"this_property": ["r²SCAN single point (10 atoms, 144 k-points, spin-polarised, light settings): 12 s on 4 vCPUs (AMD EPYC).", "r²SCAN single point with exchange couplings (10 atoms, 972 k-points, spin-polarised): 16 min on 8 vCPUs (Intel Xeon).", "UppASD, classical Heisenberg Monte Carlo temperature scan with the model's ground state (6 spins and 10,478 couplings per cell, supercells of some thousands of spins): 17 min on 4 vCPUs (AMD EPYC).", "Together these used 3.2 vCPU-hours."]}}